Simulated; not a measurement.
{"formula": "RbLi(BH4)2", "space_group": "Cmc2_1", "property": "lattice thermal conductivity", "of": {"temperature_K": 300}, "method": {"name": "harmonic phonons by finite displacements in r²SCAN", "program": "Our DFT code for the forces and phonopy 4.13 for the interpolation, with our own scripts for the force constants and sums", "known_error": "In our tests of r²SCAN, 11 of 136 crystals with a measured structure had an imaginary mode, and in 7 crystals whose lowest mode was at 20i to 73i cm⁻¹, VASP's lay within 9 cm⁻¹ of it."}, "notes": ["Wavevectors q are in the reciprocal axes of the conventional cell. After ≡ comes the shortest equivalent one.", "The remaining notes are on the crystal's structure and ground state.", "The gap in r²SCAN is typically 20 to 30% too narrow, by our tests."], "caution": "Some of these results are doubtful; see the notes after them.", "structure": {"cell": {"a": 4.5, "b": 14.2, "c": 7.838}, "sites": [["Rb", "4a", 0, 0.1269, 0], ["Li", "4a", 0, 0.3961, 0.0558], ["B", "4a", 0, 0.1881, 0.5843], ["B", "4a", 0, 0.4845, 0.7778], ["H", "4a", 0, 0.102, 0.5759], ["H", "4a", 0, 0.2218, 0.4412], ["H", "4a", 0, 0.4306, 0.3028], ["H", "4a", 0, 0.4692, 0.6246], ["H", "8b", 0.2191, 0.2133, 0.6648], ["H", "8b", 0.2239, 0.4505, 0.839]], "relaxed_in": "r²SCAN", "starting_structure": "a calculated one from the Materials Cloud three-dimensional crystals database, as copied in the data set Massive Atomic Diversity"}, "values": {"conductivity_W_per_m_K": null}, "ground_state": {"method": "r²SCAN", "program": "our DFT code", "energy_above_hull_meV_per_atom": 9, "magnetic_order": "none"}, "notes_on_the_results": {"notes": ["No conductivity was calculated, since the Boltzmann equation needs every phonon to be real.", "There are imaginary modes at 4 of the 6 wavevectors that were calculated. The lowest calculated mode is 77i cm⁻¹ at the zone-boundary point q = (1, 0, 0) ≡ (0, 1, 0). It has 68% of its kinetic energy on H and 31% on Li. H moves furthest. So the crystal would distort at 0 K, unless zero-point motion prevents it. Heat can make such a structure stable, which harmonic phonons can't show.", "The remaining notes are on the crystal's structure and ground state.", "The crystal lies 9 meV per atom above another structure of this formula, one built by analogy with a form of KLiB₂H₈, in space group Pnma."]}, "run_times": {"this_property": ["Our DFT code, r²SCAN single point, 45 runs (24 atoms, 48 k-points): 12 to 20 s each on 4 vCPUs (AMD EPYC), summing to 10 min.", "Our DFT code, r²SCAN single point, 138 runs (48 atoms, 24 k-points): 6 to 16 s each on 16 vCPUs, summing to 21 min.", "Our DFT code, r²SCAN DFPT permittivity and Born charges with their ground state (24 atoms, 45 k-points, further k-points of its own for the field's response): 12 s on 16 vCPUs (AMD EPYC).", "phonopy, phonon spectrum and thermal properties from given force constants (24 atoms): 18 s on 4 vCPUs (Intel Xeon).", "phonopy, phonon density of states from given force constants (24 atoms): 4 s on 4 vCPUs (AMD EPYC).", "Together these used 6.3 vCPU-hours."]}}